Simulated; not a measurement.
{"formula": "Hf4VZn3", "space_group": "P4/mmm", "property": "plasma frequency and Fermi velocity", "method": {"name": "r²SCAN", "program": "The DFT code and BoltzTraP2 26.3.1", "known_error": "In our tests on 28 metals, its plasma frequencies missed the measured ones by 13% in the median and were mostly too high, most of all in the magnets Fe and FeSn, at 1.7 and 2.6 times the measured."}, "notes": ["BoltzTraP2 interpolated the bands from 480 irreducible k-points. The sums over the Fermi surface are at 300 K, without spin–orbit coupling. The plasma frequency is Drude's, unscreened. All electrons are taken to have one mean free path λ, which isn't calculated. Correlations that make electrons heavier are left out.", "These are the figures of the magnetic order that is given, and can change much with that order.", "The remaining notes are on the crystal's structure and ground state.", "r²SCAN can give a metal moments that are too large, or that the real one lacks, and can choose the wrong order."], "values": {"plasma_frequency_eV": 1.89, "rms_fermi_velocity_1e5_m_per_s": 3.0, "resistivity_times_mean_free_path_1e-16_ohm_m2": 46.0, "lowest_plasma_frequency_eV": 1.35, "highest_plasma_frequency_eV": 2.1, "resistivity_times_mean_free_path_along_best_axis_1e-16_ohm_m2": 38.7, "resistivity_times_mean_free_path_along_worst_axis_1e-16_ohm_m2": 74.2}, "structure": {"cell": {"a": 3.3, "c": 13.185}, "sites": [["Hf", "2g", 0, 0, 0.1272], ["Hf", "2g", 0, 0, 0.3764], ["V", "1c", 0.5, 0.5, 0], ["Zn", "1d", 0.5, 0.5, 0.5], ["Zn", "2h", 0.5, 0.5, 0.2522]], "relaxed_in": "r²SCAN", "starting_structure": "a calculated one from the Alexandria database"}, "ground_state": {"method": "r²SCAN", "program": "dft", "energy_above_hull_meV_per_atom": 0, "magnetic_order": "antiferromagnetic"}, "notes_on_the_results": {"notes": ["The plasma frequency is 2.10 eV in the ab plane and 1.35 along c, with a root mean square of 1.89. On their own k-mesh, these sums have 0.27 states per eV and atom at the Fermi level.", "The resistivity times λ is 38.7 × 10⁻¹⁶ Ω m² in the ab plane and 74.2 along c, with a harmonic mean of 46.0."]}, "run_times": {"this_property": ["r²SCAN single point with band energies, 7 runs (16 atoms, 512 k-points, spin-polarised): from 27 s (bands at 40 k-points) to 5.8 min (bands at 480 k-points) on 16 vCPUs, summing to 17 min.", "BoltzTraP2, band interpolation and Boltzmann transport, 4 runs (16 atoms, 22 bands): from 4 s (40 irreducible k-points) to 8 s (480 irreducible k-points) on 4 vCPUs (Intel Xeon), summing to 22 s.", "Together these used 4.6 vCPU-hours."]}}